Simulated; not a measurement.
{"title": "The residual resistivity of CuAl (space group C2/m) with Cl on sites of Cu, 6.0 for each 100 of all its sites, which is 12% of its Cu sites", "composition, at.%": {"Al": 50.0, "Cu": 44.0, "Cl": 6.0}, "the perfect crystal": "CuAl (space group C2/m), C2/m (12)", "series": ["The residual resistivity of CuAl (space group C2/m) with Cl on sites of Cu", "The residual resistivity of CuAl (space group C2/m) with defects, about 6 for each 100 of all the crystal's sites", "The residual resistivity of aluminides with Cl on sites of the other element, about 6 for each 100 of all the crystal's sites"], "method": "The Kubo–Greenwood formula, summed by our own script on the levels and velocities of plane-wave PAW DFT in VASP 6.6.1, in r²SCAN, PBEsol and LDA, all on structures that PBEsol relaxed at 400 eV on 2×2×2 k-points. Each method has one self-consistent run on each cell, on 8 other inequivalent k-points, at 400 eV, with a Gaussian smearing of 0.1 eV and the PBE PAW datasets Al, Cl and Cu. The runs have no spin, and no moments were tried. A periodic cell conducts perfectly by itself, so each one's conductivity, as a mean over directions, was summed with an added scattering rate η of 0.1 to 0.5 eV (a Lorentzian's half width), and fitted to 1/(ρ + aη) + cη. The result is the cells' mean ρ, and the extrapolation is our own. The atoms are at rest, so it leaves out phonons, as well as grain boundaries, surfaces, spin–orbit coupling and localisation beyond the cell.", "structures found by": "Three supercells of different shapes each had 100 Al and 100 Cu sites. In each, 12 random Cu atoms were replaced by Cl. Each cell was shaken and relaxed on the learned potential PET-MAD, and PBEsol then relaxed its atoms and its cell. The disorder is frozen in, and wasn't annealed. We didn't calculate whether the crystal would hold so much, or would hold it in this form, so a real film may instead have other defects, clusters or a second phase.", "our tests": "We compared about 680 of our results with about 3 defects for each 100 sites, in PBEsol, with the dilute limit by another method and program, which they needn't match exactly. In hosts with ample carriers, about 530 defects with no spin gave a median of 0.99 times that limit, with four fifths between 0.78 and 1.22 times, and all between 0.3 and 2.5. Another 70 weak scatterers, whose limit is under 5 µΩ·cm, gave 0.8 to 2.3 times, and 34 that were run with spin 0.2 to 1.9. In semimetals and other hosts with few carriers, 46 gave 0.1 to 3.3 times. That leaves out the cases that we call unresolved and ten whose guests lay in another place, and no larger amount was compared. The functionals share these errors, so their spread is no bound on them.", "lab check": "This method narrowly passed its lab check on crystals. r²SCAN (or PBEsol, for three with moments) was off by a factor of 1.32 on average, where our limit for passing is 1.35, against the measured residual resistivities of 21 crystals with 2 to 26% of vacancies or solutes. It gave 0.6 to 1.3 times the measured value, but 3.5 times for one nitride whose perfect crystal is unstable. It put in the right order all ten pairs that differ only in amount, and whose measured values differ by over 20%. None had interstitials or exchanged atoms, and none was of NiAl, TiN, Ru, Mo, Rh or Ir.", "doubts": ["Some of these results are doubtful; see the notes after them."], "results": {"r²SCAN": {"the residual resistivity, in µΩ·cm": 106, "the same from each cell alone, µΩ·cm": [101, 88.3, 130], "the same from η of 0.2 to 0.6 eV, µΩ·cm": 109, "the same for the perfect crystal, which should give zero, µΩ·cm": 1.0, "states at the Fermi level, per eV and atom": 0.23, "the perfect crystal's states there": 0.17}, "PBEsol": {"the residual resistivity, in µΩ·cm": 98.7, "the same from each cell alone, µΩ·cm": [96.2, 82.2, 118], "the same from η of 0.2 to 0.6 eV, µΩ·cm": 101, "the same for the perfect crystal, which should give zero, µΩ·cm": 1.1, "states at the Fermi level, per eV and atom": 0.25, "the perfect crystal's states there": 0.19}, "LDA": {"the residual resistivity, in µΩ·cm": 97.1, "the same from each cell alone, µΩ·cm": [95.7, 80.8, 115], "the same from η of 0.2 to 0.6 eV, µΩ·cm": 99.8, "the same for the perfect crystal, which should give zero, µΩ·cm": 1.1, "states at the Fermi level, per eV and atom": 0.25, "the perfect crystal's states there": 0.19}}, "the methods' range, as % of their mean": 9, "the resistivity over the number of defects for each 100 of all the sites, µΩ·cm": {"r²SCAN": 18, "PBEsol": 16, "LDA": 16}, "each element's rough share of the states at the Fermi level within the atoms' spheres, in r²SCAN, %": {"Al": 29, "Cu": 67, "Cl": 4}, "the relaxed cells, in PBEsol": {"density, g/cm³": 4.99, "the perfect crystal's density, g/cm³": 5.52, "swelling over the perfect crystal with as many sites, % by volume (unsure by 0.5 points or more)": 6.5, "the largest principal strain of any cell against the perfect crystal, at equal volumes, % (unsure by up to 2 points)": 2.1, "rms move of the atoms from their sites, Å": 0.48, "shortest and typical distance from an atom of the first element to the nearest of the second, Å": {"Cl–Cl": [2.8, 3.93], "Cl–Cu": [2.26, 2.82], "Cl–Al": [2.21, 2.31], "Cu–Cu": [2.39, 2.53], "Cu–Al": [2.28, 2.45], "Al–Al": [2.57, 2.75]}}, "the first cell": {"vectors, Å": [[-1.93, 6.222, 11.723], [4.055, 12.297, -5.787], [-14.17, 1.964, -5.728]], "atoms, Å": [["Al", -7.72, 16.22, 2.79], ["Al", -9.97, 10.18, -8.81], ["Al", -3.47, 16.49, 2.74], ["Al", -9.58, 10.27, -5.67], ["Al", -4.56, 16.38, 0.23], ["Al", -4.2, 12.29, -2.48], ["Al", -8.11, 12.3, -2.76], ["Al", 0.15, 12.23, -2.78], ["Al", -7.52, 12.24, 0.23], ["Al", -0.29, 12.18, -5.7], ["Al", -8.12, 12.16, 3.14], ["Al", -12.04, 12.28, 2.87], ["Al", -3.96, 12.24, 3.29], ["Al", -9.53, 6.14, -5.73], ["Al", -4.62, 12.29, 0.37], ["Al", -2.09, 14.29, 3.17], ["Al", -6.08, 13.94, 2.82], ["Al", -11.98, 16.39, -2.45], ["Al", -4.13, 8.14, -5.81], ["Al", 1.84, 14.29, 0.02], ["Al", -3.99, 8.3, -2.88], ["Al", -8.21, 8.48, -3.23], ["Al", 0.04, 8.3, -2.74], ["Al", -7.24, 8.1, 0.83], ["Al", -2.12, 14.36, 6.05], ["Al", -8.25, 8.31, 3.38], ["Al", -12.03, 8.22, 3.1], ["Al", -4.25, 8.26, 2.78], ["Al", -11.51, 8.23, 6.01], ["Al", -4.52, 8.2, -0.03], ["Al", 2.23, 10.29, -2.87], ["Al", -2.04, 10.32, -3.3], ["Al", -8.23, 12.26, -8.69], ["Al", -1.19, 10.26, -0.41], ["Al", -10.59, 18.44, 0.17], ["Al", -2.01, 10.36, 3.02], ["Al", -6.1, 10.23, 2.91], ["Al", -12.03, 12.3, -2.47], ["Al", -5.42, 10.22, 6.09], ["Al", 1.72, 10.31, -0.01], ["Al", -4.05, 4.29, -2.82], ["Al", -8.25, 4.1, -3.08], ["Al", -1.82, 10.47, 9.15], ["Al", -8.14, 3.75, 0.26], ["Al", -2.58, 10.31, 6.34], ["Al", -10.02, 14.3, -2.74], ["Al", 0.38, 12.43, 3.17], ["Al", -6.15, 14.35, -2.21], ["Al", 0.64, 12.41, 6.01], ["Al", -6.48, 14.3, -5.58], ["Al", -13.95, 14.34, 3.07], ["Al", -1.97, 6.23, -3.18], ["Al", -10.11, 14.32, 3.25], ["Al", -1.35, 6.23, -0.08], ["Al", -10.65, 14.31, 0.23], ["Al", -3.93, 16.33, -2.44], ["Al", -8.08, 16.42, -2.9], ["Al", -3.76, 4.87, 3.37], ["Al", -7.48, 16.41, 0.06], ["Al", -4.13, 4.18, 0.0], ["Al", -1.41, 6.18, 2.74], ["Al", -6.1, 6.48, 2.89], ["Al", -12.81, 8.19, -3.35], ["Al", -5.8, 5.37, 5.43], ["Al", -12.63, 8.15, -5.99], ["Al", -2.29, 18.72, 3.35], ["Al", -5.89, 19.08, 2.53], ["Al", -2.03, 6.77, 9.43], ["Al", -3.98, 12.45, -5.51], ["Al", -2.0, 6.04, 5.96], ["Al", -10.14, 10.25, -2.74], ["Al", 0.07, 8.88, 2.26], ["Al", -6.08, 10.22, -2.29], ["Al", -13.38, 10.21, 0.69], ["Al", -6.8, 10.31, -5.16], ["Al", -14.05, 10.35, 3.28], ["Al", -3.94, 8.72, 8.45], ["Al", -10.11, 10.29, 3.36], ["Al", -1.49, 2.0, -0.19], ["Al", -10.59, 10.15, 0.31], ["Al", -2.12, 2.14, 2.98], ["Al", -2.06, 13.36, -3.79], ["Al", -12.09, 4.11, -2.59], ["Al", -1.06, 14.36, -1.05], ["Al", -12.69, 4.04, -5.68], ["Al", -10.12, 6.1, -2.87], ["Al", 0.07, 3.89, 2.54], ["Al", -5.95, 6.28, -2.66], ["Al", -13.65, 6.11, 0.29], ["Al", -6.66, 6.19, -5.7], ["Al", -10.13, 18.42, -2.65], ["Al", 0.02, 15.61, 2.23], ["Al", -10.22, 6.11, 3.48], ["Al", 0.7, 16.49, 6.0], ["Al", -10.59, 6.03, 0.56], ["Al", -6.18, 14.3, -8.54], ["Al", -9.96, 14.45, -8.84], ["Al", -6.15, 2.47, -2.57], ["Al", -9.52, 14.37, -5.68], ["Al", -8.58, 8.31, 6.19], ["Cl", -5.55, 17.11, 3.78], ["Cl", -1.16, 12.27, 1.48], ["Cl", -11.44, 7.95, -1.49], ["Cl", -4.13, 15.4, 5.57], ["Cl", -5.71, 3.4, 2.71], ["Cl", -6.27, 4.94, 0.09], ["Cl", 0.01, 7.6, 4.35], ["Cl", -0.03, 17.76, 3.25], ["Cl", -6.46, 11.35, -7.25], ["Cl", -2.82, 8.62, 4.53], ["Cl", -4.16, 6.76, 6.29], ["Cl", -7.86, 7.08, -1.26], ["Cu", -12.06, 16.38, 0.19], ["Cu", -9.87, 16.39, 1.51], ["Cu", -11.79, 10.23, -7.1], ["Cu", -2.06, 15.53, 0.82], ["Cu", -8.16, 12.41, -5.27], ["Cu", -6.04, 12.35, -3.99], ["Cu", -2.01, 12.23, -1.59], ["Cu", -9.9, 12.23, -1.03], ["Cu", 2.0, 12.33, -4.4], ["Cu", -12.09, 12.25, 0.2], ["Cu", -9.96, 12.26, 1.59], ["Cu", -6.12, 12.2, 4.59], ["Cu", -11.82, 6.1, -7.0], ["Cu", -6.11, 14.34, 0.3], ["Cu", -4.02, 14.33, 1.69], ["Cu", -0.03, 14.43, 4.55], ["Cu", -7.93, 14.28, 4.43], ["Cu", -10.18, 16.31, -4.26], ["Cu", -8.06, 8.23, -5.81], ["Cu", -6.01, 8.21, -4.24], ["Cu", -2.05, 8.23, -1.45], ["Cu", 0.05, 14.45, 7.41], ["Cu", -12.14, 8.04, 0.72], ["Cu", -9.93, 8.17, 1.73], ["Cu", -6.32, 8.24, 4.8], ["Cu", -13.91, 8.21, 4.68], ["Cu", -2.13, 8.45, 1.2], ["Cu", 0.35, 10.25, -4.39], ["Cu", -10.06, 12.3, -7.06], ["Cu", -3.67, 10.32, -1.04], ["Cu", -8.2, 18.43, 1.45], ["Cu", -6.08, 10.18, 0.22], ["Cu", -3.96, 10.29, 1.56], ["Cu", 0.0, 10.47, 4.54], ["Cu", -7.84, 10.32, 4.85], ["Cu", -10.34, 12.29, -4.29], ["Cu", -10.06, 10.32, 6.03], ["Cu", -6.06, 4.29, -4.22], ["Cu", -2.04, 4.22, -1.44], ["Cu", -10.02, 4.18, -1.24], ["Cu", -0.15, 10.36, 7.21], ["Cu", 0.3, 12.32, -0.34], ["Cu", -11.91, 14.31, -4.23], ["Cu", -8.28, 14.31, -1.07], ["Cu", -1.77, 12.27, 4.74], ["Cu", -4.43, 14.3, -3.88], ["Cu", -3.99, 12.26, 5.97], ["Cu", -1.74, 12.42, 7.4], ["Cu", -10.2, 8.18, -7.08], ["Cu", -3.67, 6.29, -1.32], ["Cu", -8.34, 14.25, 1.51], ["Cu", -8.02, 16.37, -5.58], ["Cu", -5.91, 16.32, -3.94], ["Cu", -9.85, 16.36, -1.1], ["Cu", -2.16, 4.1, 1.4], ["Cu", -3.53, 6.32, 1.38], ["Cu", -7.94, 6.19, 4.62], ["Cu", -10.36, 8.14, -4.45], ["Cu", -10.05, 6.18, 5.98], ["Cu", -7.69, 6.22, 7.12], ["Cu", -14.41, 8.21, 1.88], ["Cu", 0.17, 8.26, -0.19], ["Cu", -11.92, 10.23, -4.41], ["Cu", -8.28, 10.26, -1.16], ["Cu", -4.44, 10.34, -4.2], ["Cu", -1.7, 8.32, 7.52], ["Cu", -12.16, 10.28, 4.68], ["Cu", -3.8, 2.2, -1.41], ["Cu", -8.34, 10.19, 1.5], ["Cu", -2.01, 13.82, -6.15], ["Cu", -3.69, 1.97, 1.12], ["Cu", -14.19, 4.11, -1.32], ["Cu", -3.74, 14.27, -0.88], ["Cu", -10.38, 4.02, -4.45], ["Cu", 0.01, 4.11, -0.02], ["Cu", -11.97, 6.08, -4.45], ["Cu", -1.59, 4.19, 4.44], ["Cu", -4.24, 6.15, -4.5], ["Cu", 0.26, 16.15, -0.14], ["Cu", 2.29, 16.24, 1.44], ["Cu", -8.26, 18.47, -1.12], ["Cu", -1.68, 16.41, 4.65], ["Cu", -8.38, 6.13, 1.98], ["Cu", -10.07, 14.27, -11.42], ["Cu", -11.95, 1.98, -4.39], ["Cu", -8.28, 2.06, -1.44], ["Cu", 2.49, 12.33, -1.4], ["Cu", -6.32, 8.39, 7.49]]}, "notes_on_the_results": {"doubts": ["In the relaxation up to 16% of a cell's atoms on sites moved by over 0.6 Å, so the lattice has partly rebuilt itself, and the name says only how it began."]}, "run_times": ["relaxations with the learned potential PET-MAD, and not DFT, 4 runs (200 atoms): 27 to 1,634 s each on 4 vCPUs (AMD EPYC, Intel Xeon).", "PBEsol relaxation, in VASP, 7 runs (200 atoms): 506 to 6,666 s each on 32 vCPUs (AMD EPYC, Intel Xeon).", "r²SCAN single point with optical matrix elements, in VASP, 6 runs (200 atoms): 2,414 to 4,166 s each on 32 vCPUs (AMD EPYC, Intel Xeon).", "PBEsol single point with optical matrix elements, in VASP, 6 runs (200 atoms): 1,195 to 2,183 s each on 32 vCPUs (AMD EPYC, Intel Xeon).", "LDA single point with optical matrix elements, in VASP, 6 runs (200 atoms): 1,729 to 5,509 s each on 32 vCPUs (AMD EPYC)."]}